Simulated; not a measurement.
{"formula": "BaPdGe3", "space_group": "I4mm", "property": "relaxed structure and formation energy", "method": {"name": "r²SCAN", "program": "dft", "known_error": "On alloys and other crystals with few anions or none in our tests, it missed measured formation enthalpies by 0.05 eV per atom and volumes by 1.5% on average."}, "notes": ["A learned potential took the relaxation's first steps, and DFT finished it. No distortion of lower symmetry was looked for, except any that an order of spins or orbitals brings, so the crystal may be unstable against one.", "The hull is built from a list of measured and predicted phases of these elements, in the same method. Most of those were relaxed by a learned potential and then loosely by DFT, which in a few left the potential's cell as it was.", "In our tests the cohesive energies of 22 transition metals missed by 0.4 eV per atom on average, and a compound carries its elements' errors in proportion.", "The states at the Fermi level are averaged over about 0.1 eV.", "A label such as Ge1 counts that element's sites, in the structure's order.", "Our list of phases has no other structure of this formula, so none was compared."], "values": {"formation_energy_eV_per_atom": -0.585, "energy_above_hull_meV_per_atom": 0, "cohesive_energy_eV_per_atom": 4.14, "band_gap_eV": 0.0, "states_at_fermi_level_per_eV_per_atom": 0.35, "unenhanced_sommerfeld_coefficient_mJ_per_K2_per_mol_of_atoms": 0.82, "density_g_per_cm3": 7.03, "volume_Å3_per_atom": 21.8, "magnetic_order": "none", "dimensions_of_bonding": 3, "is_polar": true, "nearest_neighbours_Å": {"Pd–Ge": 2.54, "Ba–Ge": 3.41}, "neighbours": {"Ba": "12 Ge (4 at 3.41, 4 at 3.44 and 4 at 3.49 Å) and 5 Pd (4 at 3.58 and 1 at 3.68 Å) [1 more Ge at 4.13 Å]", "Pd": "5 Ge (4 at 2.54 and 1 at 2.61 Å) and 5 Ba (4 at 3.58 and 1 at 3.68 Å)", "Ge1": "1 Pd at 2.61 Å, 4 Ge at 2.73 Å and 4 Ba at 3.41 Å", "Ge2": "2 Pd at 2.54 Å, 2 Ge at 2.73 Å and 4 Ba (2 at 3.44 and 2 at 3.49 Å) [4 more Ge at 3.23 Å]"}, "lowest_mixture_of_other_formulas": [{"formula": "BaPd2Ge2", "space_group": "Cmcm", "share_of_atoms": 0.5, "formation_energy_eV_per_atom": -0.717, "structure_is_from": "Alexandria"}, {"formula": "BaGe2", "space_group": "Pnma", "share_of_atoms": 0.3, "formation_energy_eV_per_atom": -0.631, "structure_is_from": "the Materials Project"}, {"formula": "Ge", "share_of_atoms": 0.2}], "energy_above_that_mixture_meV_per_atom": -37}, "structure": {"cell": {"a": 4.574, "c": 10.424}, "sites": [["Ba", "2a", 0, 0, 0], ["Pd", "2a", 0, 0, 0.353], ["Ge", "2a", 0, 0, 0.6038], ["Ge", "4b", 0, 0.5, 0.2467]], "relaxed_in": "r²SCAN", "before_relaxation": {"source": "a calculated one from the Materials Project", "space_group": "I4mm", "cell": {"a": 4.597, "c": 10.372}, "sites": [["Ba", "2a", 0, 0, 0], ["Pd", "2a", 0, 0, 0.3534], ["Ge", "2a", 0, 0, 0.6061], ["Ge", "4b", 0, 0.5, 0.2481]]}}, "notes_on_the_results": {"notes": ["The formation energy is relative to bcc Ba, fcc Pd (ferromagnetic in r²SCAN, unlike the real metal; the moments lower it by about 10 meV per atom) and diamond Ge.", "The relaxed crystal is itself among the listed phases, one from the Materials Project, and the Materials Project or the COD lists a sample in its space group.", "No moments survive from a start with parallel spins."]}, "run_times": {"relaxation_and_ground_state": ["r²SCAN single point, 4 runs (5 atoms): from 9 s (288 k-points, light settings) to 30 s (288 k-points, spin-polarised, light settings) on 4 vCPUs (AMD EPYC), summing to 71 s.", "r²SCAN relaxation (5 atoms, 400 k-points, 5 steps): 50 s on 4 vCPUs (AMD EPYC).", "r²SCAN single point with band energies (5 atoms, 400 k-points, bands at 199 k-points): 33 s on 4 vCPUs (AMD EPYC).", "Together these used 10 vCPU-minutes."]}}